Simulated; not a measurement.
{"formula": "K3CuTe2", "space_group": "R-3c", "property": "effective masses", "method": {"name": "r²SCAN+rVV10 without spin–orbit coupling or phonons, as the bare bands' conductivity masses, averaged over each edge's carriers at 300 K", "program": "The DFT code and BoltzTraP2 26.3.1", "known_error": "We have no test on bands as narrow as its holes', whose masses depend strongly on the functional, and whose real carriers often hop as small polarons, while in our tests the electrons' masses of 12 semiconductors were 8% off HSE06's."}, "notes": ["A carrier's mass is the harmonic mean over directions.", "The distance to the next band is the least at one k-point, among the states within 0.1 eV of the edge.", "Spin–orbit coupling on its heavy atoms can change the masses markedly.", "Coordinates of k are in the reciprocal axes of the conventional cell.", "The remaining notes are on the crystal's structure and ground state.", "r²SCAN+rVV10 puts Cu's and Ag's filled d levels too high, so such a compound's gap is typically 0.6 to 1.1 eV too narrow, and can close.", "With spin–orbit coupling a gap in r²SCAN+rVV10 is usually too narrow, so it needn't be nearer the real one than the gap without."], "values": {"electron_mass_mₑ": 0.35, "electron_masses_by_direction_mₑ": {"in the ab plane": 0.42, "along c": 0.25}, "electron_density_of_states_mass_mₑ": 0.35, "effective_density_of_conduction_states_at_300_K_per_cm3": 5.1e+18, "conduction_bottom_at": "Γ", "distance_to_the_next_conduction_band_eV": 0.6, "hole_mass_mₑ": 3.6, "hole_masses_by_direction_mₑ": {"in the ab plane": 6.9, "along c": 1.8}, "hole_density_of_states_mass_mₑ": 7.4, "effective_density_of_valence_states_at_300_K_per_cm3": 5.1e+20, "valence_top_at": "zone-boundary point k = (0, 0.5, 1)", "distance_to_the_next_valence_band_eV": 0.0}, "structure": {"cell": {"a": 9.38, "c": 18.767}, "sites": [["K", "18e", 0.2879, 0, 0.25], ["Cu", "6b", 0, 0, 0], ["Te", "12c", 0, 0, 0.1289]], "relaxed_in": "r²SCAN+rVV10", "starting_structure": "a calculated one, made by putting other elements into a structure from the Materials Project or the Crystallography Open Database and relaxing it with the learned potential PET-OMat"}, "ground_state": {"method": "r²SCAN+rVV10", "program": "dft", "energy_above_hull_meV_per_atom": 58, "magnetic_order": "none"}, "run_times": {"this_property": ["r²SCAN+rVV10 single point with band energies (12 atoms, 3×3×3 k-mesh, bands at 19 k-points): 7 s on 4 vCPUs (AMD EPYC).", "r²SCAN+rVV10 single point with band energies, 5 runs (12 atoms, 3×3×3 k-mesh): from 9 s (bands at 60 k-points) to 30 s (bands at 320 k-points) on 16 vCPUs (Intel Xeon), summing to 1.8 min.", "BoltzTraP2, band interpolation and Boltzmann transport (12 atoms, 5 bands, 435 irreducible k-points): 12 s on 4 vCPUs (AMD EPYC).", "Together these used 30 vCPU-minutes."]}}